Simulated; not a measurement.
{"formula": "Ta5Se2", "space_group": "I4/mmm", "property": "one free layer's structure and bands, and the energy to peel it off the crystal", "method": {"name": "r²SCAN+rVV10", "program": "dft", "known_error": "In our tests its exfoliation energies lay within the wide scatter of measurements for three crystals and 35% under the one measurement for a fourth, and of gapless layers only graphene has been compared, whose work function it put 0.3 eV too low."}, "notes": ["The layer's values leave out spin–orbit coupling.", "The shortest contact between the crystal's layers is Se–Se.", "The layer was relaxed with about 14 Å of vacuum between its images, keeping its symmetry, and wasn't tested for distortions or unstable vibrations. Its cell is converged to about 0.3% by its stress, with any steps made between relaxations in fixed cells.", "The space group and the ground state are the bulk crystal's, as are the sizes of the errors in the later notes, though their warnings about the method hold for the layer too."], "structure": {"free_layer": {"layer_group_in_its_standard_setting": "p4/mmm", "cell": {"a": 3.353, "b": 3.353, "gamma": 90.0}, "columns": ["element", "x", "y", "height_Å"], "atoms": [["Ta", 0.0, 0.0, -3.213], ["Ta", 0.5, 0.5, -1.6], ["Ta", 0.0, 0.0, 0.0], ["Ta", 0.5, 0.5, 1.6], ["Ta", 0.0, 0.0, 3.213], ["Se", 0.5, 0.5, -4.464], ["Se", 0.5, 0.5, 4.464]], "relaxed_in": "r²SCAN+rVV10"}, "bulk_crystal": {"cell": {"a": 3.353, "c": 23.38}, "sites": [["Ta", "2a", 0, 0, 0], ["Ta", "4e", 0, 0, 0.1377], ["Ta", "4e", 0, 0, 0.4317], ["Se", "4e", 0, 0, 0.3098]], "relaxed_in": "r²SCAN+rVV10", "starting_structure": "a calculated one, made by putting other elements into a structure from the Materials Project or the Crystallography Open Database and relaxing it with the learned potential PET-OMat"}}, "values": {"exfoliation_energy_meV_per_Å2": 34.4, "exfoliation_energy_meV_per_atom": 55, "layer_band_gap_eV": 0.0, "layer_states_at_fermi_level_per_eV_per_atom": 0.75, "layer_work_function_eV": 3.9, "layer_magnetic_order": "none", "layer_thickness_between_outermost_nuclei_Å": 8.93, "layer_strain_when_freed_percent": 0.0, "layer_spacing_in_the_crystal_Å": 11.69, "shortest_contact_between_layers_Å": 3.67}, "ground_state": {"method": "r²SCAN+rVV10", "program": "dft", "energy_above_hull_meV_per_atom": 0, "magnetic_order": "none"}, "run_times": {"this_property": ["r²SCAN+rVV10 single point, 2 runs (7 atoms, 1,734 k-points): 16 to 28 s each on 16 vCPUs (AMD EPYC).", "r²SCAN+rVV10 single point, 4 runs (7 atoms, 289 k-points, cell with vacuum): from 16 s to 34 s (spin-polarised) on 4 vCPUs, summing to 99 s.", "r²SCAN+rVV10 relaxation in a fixed cell, 2 runs (7 atoms, 289 k-points, cell with vacuum): 10 s (4 steps) and 11 s (5 steps) on 16 vCPUs (AMD EPYC).", "r²SCAN+rVV10 single point with band energies (7 atoms, 289 k-points, bands at 100 k-points, cell with vacuum): 10 s on 16 vCPUs (AMD EPYC).", "Together these used 27 vCPU-minutes."]}}